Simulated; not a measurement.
{"formula": "RbAcHgO3", "space_group": "P2_1/m", "property": "electric field gradients and quadrupole couplings", "method": {"name": "r²SCAN", "program": "our DFT code", "known_error": "These runs use's own PAW data, which differ from the ground state's."}, "notes": ["The gradients are for atoms at rest. Vzz is the tensor's principal value of largest size. A coupling is the size of eQVzz/h, for the isotope's tabulated quadrupole moment Q (Stone, IAEA, INDC(NDS)-0833, 2021). A site's number counts its element's sites in the structure's order.", "Spin–orbit coupling is left out, which can move the gradients at and beside Hg. In our tests it moved some heavy elements' by next to nothing, and Bi's in Bi₂Se₃ by over half.", "We haven't compared a gradient at Hg and Ac with measurement, so the known error doesn't cover it.", "The remaining notes are on the crystal's structure and ground state.", "The gap in r²SCAN is typically 20 to 30% too narrow, by our tests.", "With spin–orbit coupling a gap in r²SCAN is usually too narrow, so it needn't be nearer the real one than the gap without."], "structure": {"cell": {"a": 7.27, "b": 3.95, "c": 9.882, "beta": 103.44}, "sites": [["Rb", "2e", 0.027, 0.25, 0.3354], ["Hg", "2e", 0.2743, 0.25, 0.9972], ["Ac", "2e", 0.4754, 0.25, 0.6631], ["O", "2e", 0.2189, 0.25, 0.7941], ["O", "2e", 0.334, 0.25, 0.2026], ["O", "2e", 0.6633, 0.25, 0.4804]], "relaxed_in": "r²SCAN", "starting_structure": "a calculated one from the Alexandria database"}, "values": {"sites": {"Rb": {"Vzz_1e21_V_per_m2": -5.88, "asymmetry": 0.74, "isotope": "87Rb", "quadrupole_coupling_size_MHz": 19.0, "highest_NQR_line_MHz": 10.3}, "Hg": {"Vzz_1e21_V_per_m2": -77.6, "asymmetry": 0.0, "Vzz_axis": "towards a neighbouring O", "isotope": "201Hg", "quadrupole_coupling_size_MHz": 726, "highest_NQR_line_MHz": 363}, "Ac": {"Vzz_1e21_V_per_m2": 33.9, "asymmetry": 0.43}, "O1": {"Vzz_1e21_V_per_m2": 14.4, "asymmetry": 0.01, "isotope": "17O", "quadrupole_coupling_size_MHz": 8.89, "highest_NQR_line_MHz": 2.67}, "O2": {"Vzz_1e21_V_per_m2": 12.8, "asymmetry": 0.02, "isotope": "17O", "quadrupole_coupling_size_MHz": 7.92, "highest_NQR_line_MHz": 2.38}, "O3": {"Vzz_1e21_V_per_m2": 1.63, "asymmetry": 0.33, "isotope": "17O", "quadrupole_coupling_size_MHz": 1.01, "highest_NQR_line_MHz": 0.296}}}, "ground_state": {"method": "r²SCAN", "program": "our DFT code", "energy_above_hull_meV_per_atom": 52, "magnetic_order": "none"}, "repeats": [{"of": "a calculation of field gradients", "report": ["Electric field gradients at Hg, by VASP in r²SCAN, for the crystal at rest. Vzz is the tensor's principal value of largest size, in 10²¹ V/m², and η its asymmetry. C_Q is the size of eQVzz/h, for ²⁰¹Hg, which has spin 3/2 and Q = +387 mb. Every atom is held where it was in our DFT code's calculation of the field gradients.", "Hg: Vzz = −87.7 towards a neighbouring O and η = 0.00, so ²⁰¹Hg has C_Q = 820 MHz and its NQR line at 410 MHz.", "Vzz at other sites: Rb −6.09, Ac +33.2, O1 +14.8, O2 +13.2, O3 +1.65.", "Spin–orbit coupling is left out, which can move the gradients at and beside Hg.", "The number of sites follows from the structure, which the repeat holds, so it isn't checked.", "In our repeats of about 150 crystals, VASP's gradients of over 10²¹ V/m² at Os to Hg differed in size from those of our DFT code by a median 19%, and were the larger four times in five."]}], "run_times": {"this_property": ["Our DFT code, r²SCAN single point with electric field gradients (12 atoms, 140 k-points): 57 s on 4 vCPUs (Intel Xeon)."]}}